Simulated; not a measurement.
{"formula": "BeSiAsP", "space_group": "Cc", "property": "phonon spectrum", "method": {"name": "harmonic phonons by finite displacements in r²SCAN", "program": "The DFT code for the forces and phonopy 4.13 for the interpolation, with our own scripts for the force constants and sums", "known_error": "In our tests of r²SCAN on insulators without moments, the highest optical frequency at Γ, without any longitudinal shift, was typically 1.3% from the measured one (91 crystals) and the entropy at 298 K 1.2% (62), with nine in ten within about 6 and 4%, but one soft polar mode was 30% too low."}, "notes": ["The force constants are from frozen waves at 10 distinct wavevectors, on a superlattice that is at least 12 Å across.", "The LO–TO splitting is from Born charges and ε∞ found by perturbation theory with r²SCAN.", "The optical frequencies at Γ are without the shift of the longitudinal modes.", "The sums over the modes are given whether or not the crystal survives to each temperature, and leave out anharmonicity and thermal expansion.", "An instability between the calculated wavevectors could be missed, as could a weak one to a uniform strain.", "The Debye temperature is that of a Debye spectrum with the same mean frequency, and can lie far from the usual one, which rests on the sound waves.", "The dispersion's lines are in the reciprocal axes of the conventional cell, and run from Γ up to the wave that doubles the primitive cell. A point with * is interpolated, which is least sure for the lowest branches, and can make a real mode imaginary. At ζ = 0 the longitudinal modes have their shift for that direction.", "Wavevectors q are in the reciprocal axes of the conventional cell. After ≡ comes the shortest equivalent one.", "The remaining notes are on the crystal's structure and ground state.", "The gap in r²SCAN is typically 20 to 30% too narrow, by our tests."], "structure": {"cell": {"a": 7.39, "b": 7.39, "c": 6.372, "beta": 125.22}, "sites": [["Be", "4a", 0, 0.133, 0], ["Si", "4a", 0.0134, 0.3807, 0.4999], ["As", "4a", 0.1241, 0.1164, 0.7501], ["P", "4a", 0.1392, 0.3685, 0.2499]], "relaxed_in": "r²SCAN", "starting_structure": "a calculated one from the Open Quantum Materials Database"}, "values": {"has_imaginary_modes": false, "highest_frequency_cm-1": 596, "optical_frequencies_at_gamma_cm-1": [147, 148, 184, 203, 224, 225, 278, 278, 328, 397, 405, 441, 453, 460, 474, 508, 515, 541, 547, 579, 582], "highest_longitudinal_frequency_at_gamma_cm-1": 596, "frequencies_at_zone_boundary_cm-1": {"q = (1, 0, 0) ≡ (0, 1, 0)": [106, 110, 112, 113, 135, 141, 192, 206, 246, 266, 309, 318, 405, 415, 457, 465, 474, 487, 520, 522, 538, 539, 572, 582], "q = (1, 0, 1/2)": [109, 109, 112, 112, 139, 139, 199, 199, 256, 256, 313, 313, 415, 415, 453, 453, 482, 482, 524, 524, 538, 538, 577, 577], "q = (1/2, 1/2, 1/2)": [111, 131, 142, 155, 162, 167, 199, 210, 226, 264, 280, 294, 396, 403, 451, 456, 472, 480, 511, 515, 534, 538, 562, 570], "q = (1/2, 1/2, 0)": [118, 132, 141, 146, 154, 169, 202, 220, 235, 249, 273, 303, 401, 403, 445, 455, 467, 478, 515, 518, 535, 546, 561, 562], "q = (0, 0, 1/2)": [118, 118, 124, 124, 145, 145, 181, 181, 232, 232, 311, 311, 401, 401, 454, 454, 480, 480, 518, 518, 559, 559, 588, 588]}, "dispersion_cm-1": {"(ζ, 0, 0)": {"ζ = 0": [0, 0, 0, 147, 148, 184, 203, 224, 227, 278, 278, 328, 401, 405, 443, 453, 460, 474, 511, 515, 544, 547, 582, 594], "ζ = 1/4*": [52, 53, 103, 146, 156, 173, 191, 219, 220, 281, 286, 315, 402, 404, 444, 449, 468, 477, 515, 516, 543, 544, 576, 590], "ζ = 1/2": [91, 91, 132, 142, 149, 174, 193, 214, 228, 270, 288, 303, 404, 406, 452, 452, 474, 481, 517, 519, 541, 542, 570, 581], "ζ = 3/4*": [109, 109, 120, 126, 144, 160, 184, 192, 259, 268, 292, 312, 405, 412, 457, 460, 476, 485, 520, 521, 537, 539, 573, 576], "ζ = 1": [106, 110, 112, 113, 135, 141, 192, 206, 246, 266, 309, 318, 405, 415, 457, 465, 474, 487, 520, 522, 538, 539, 572, 582]}, "(0, ζ, 0)": {"ζ = 0": [0, 0, 0, 148, 148, 185, 203, 224, 225, 278, 278, 328, 397, 406, 441, 454, 463, 474, 508, 517, 541, 560, 579, 587], "ζ = 1/4*": [44, 54, 81, 146, 159, 176, 195, 221, 229, 274, 280, 323, 396, 405, 442, 453, 463, 479, 510, 517, 538, 553, 577, 582], "ζ = 1/2": [81, 103, 137, 142, 150, 165, 179, 211, 233, 274, 290, 313, 399, 407, 445, 456, 469, 483, 514, 518, 533, 542, 570, 577], "ζ = 3/4*": [104, 119, 127, 133, 136, 145, 174, 220, 228, 274, 304, 315, 403, 411, 451, 464, 474, 485, 518, 520, 535, 540, 568, 579], "ζ = 1": [106, 110, 112, 113, 135, 141, 192, 206, 246, 266, 309, 318, 405, 415, 457, 465, 474, 487, 520, 522, 538, 539, 572, 582]}, "(0, 0, ζ)": {"ζ = 0": [0, 0, 0, 147, 148, 184, 204, 224, 227, 278, 278, 328, 401, 405, 441, 453, 460, 476, 510, 515, 545, 547, 582, 593], "ζ = 1/8*": [33, 37, 56, 146, 147, 179, 198, 216, 219, 285, 285, 320, 400, 405, 444, 452, 465, 476, 514, 517, 545, 547, 582, 593], "ζ = 1/4*": [66, 71, 106, 142, 144, 166, 187, 202, 204, 293, 298, 304, 399, 403, 450, 452, 473, 477, 520, 521, 547, 549, 583, 592], "ζ = 3/8*": [97, 100, 133, 137, 139, 152, 182, 189, 203, 267, 308, 309, 400, 402, 452, 454, 478, 478, 520, 520, 554, 556, 585, 590], "ζ = 1/2": [118, 118, 124, 124, 145, 145, 181, 181, 232, 232, 311, 311, 401, 401, 454, 454, 480, 480, 518, 518, 559, 559, 588, 588]}}, "density_of_states": {"bin_width_cm-1": 40, "percent_of_modes": [0, 1, 7, 14, 8, 7, 5, 8, 0, 2, 7, 15, 8, 10, 8]}, "mean_frequency_cm-1": 342, "mean_frequency_by_element_cm-1": {"Be": 500, "Si": 361, "As": 189, "P": 318}, "debye_temperature_of_the_mean_frequency_K": 656, "widest_gap_cm-1": 66, "branch_groups": [{"branches": 12, "range_cm-1": [0, 328], "kinetic_energy_percent": {"As": 45, "P": 33, "Si": 16}}, {"branches": 2, "range_cm-1": [394, 420], "kinetic_energy_percent": {"Si": 79, "As": 17}}, {"branches": 4, "range_cm-1": [441, 487], "kinetic_energy_percent": {"Si": 56, "P": 32}}, {"branches": 2, "range_cm-1": [508, 525], "kinetic_energy_percent": {"Be": 83}}, {"branches": 4, "range_cm-1": [533, 596], "kinetic_energy_percent": {"Be": 82, "P": 13}}], "zero_point_energy_meV_per_atom": 63.6, "vibrational_free_energy_meV_per_atom": {"50 K": 64, "100 K": 62, "200 K": 54, "298 K": 38, "600 K": -49, "1000 K": -219}, "vibrational_entropy_J_per_K_mol_atoms": {"50 K": 0.9, "100 K": 4.3, "200 K": 12.2, "298 K": 19.2, "600 K": 34.4, "1000 K": 46.6}, "isochoric_heat_capacity_J_per_K_mol_atoms": {"50 K": 2.6, "100 K": 7.7, "200 K": 15.4, "298 K": 19.5, "600 K": 23.3, "1000 K": 24.3}, "isochoric_specific_heat_at_298_K_J_per_g_K": 0.545, "mean_on_site_force_constant_N_per_m": {"Be": 139, "Si": 244, "As": 205, "P": 219}, "rms_displacement_along_one_axis_at_298_K_Å": {"Be": 0.087, "Si": 0.073, "As": 0.072, "P": 0.073}, "rms_displacement_along_one_axis_at_0_K_Å": {"Be": 0.066, "Si": 0.046, "As": 0.038, "P": 0.046}, "rms_displacement_by_axis_at_298_K_Å": {"Be": {"a": 0.087, "b": 0.087, "c": 0.088}, "Si": {"a": 0.073, "b": 0.073, "c": 0.072}, "As": {"a": 0.072, "b": 0.072, "c": 0.073}, "P": {"a": 0.073, "b": 0.073, "c": 0.072}}}, "ground_state": {"method": "r²SCAN", "program": "dft", "energy_above_hull_meV_per_atom": 4, "magnetic_order": "none"}, "notes_on_the_results": {"notes": ["The zone's boundary is listed only where a wave doubles the cell. The softest mode there has 71% of its kinetic energy on As and 20% on Si. As moves furthest."]}, "run_times": {"this_property": ["r²SCAN single point, 25 runs (8 atoms, 256 k-points): 22 to 46 s each on 4 vCPUs (AMD EPYC), summing to 14 min.", "r²SCAN single point, 134 runs: from 8 s (16 atoms, 128 k-points) to 33 s (32 atoms, 64 k-points) on 16 vCPUs (AMD EPYC), summing to 38 min.", "r²SCAN DFPT permittivity and Born charges with their ground state (8 atoms, 147 k-points, 686-point k-mesh for the density and further k-points of its own for the field's response): 62 s on 16 vCPUs (AMD EPYC).", "phonopy, phonon spectrum and thermal properties from given force constants (8 atoms): 3 s on 4 vCPUs (AMD EPYC).", "phonopy, phonon density of states from given force constants (8 atoms): 2 s on 4 vCPUs (AMD EPYC).", "phonopy, phonon dispersion from given force constants (8 atoms): 2 s on 4 vCPUs (AMD EPYC).", "Together these used 11 vCPU-hours."]}}